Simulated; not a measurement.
{"formula": "CdMnH2F8", "space_group": "C2/m", "property": "Bader charges", "method": {"name": "r²SCAN+U+rVV10 (U = 1.7 eV on Mn), with Bader's analysis of the density", "program": "our DFT code", "known_error": "In our tests on over 100 crystals, our DFT code's and VASP's mean charges of an element differed by 0.01 e in the median, and by about 0.3 e at most, in perchlorates, where our DFT code's match a calculation with all the electrons."}, "notes": ["Sites are numbered by element in the order of the structure's list, and are given only where an element's atoms differ by 0.05 e or more.", "A Bader charge is not an oxidation state: in a salt it's usually smaller, and in an alloy it also counts how the atoms share the space.", "Our own script averages the atoms' charges, and gives any maximum of the density on a bond between two like atoms of a non-metal or metalloid to those atoms.", "The remaining notes are on the crystal's structure and ground state.", "In our tests on five chlorides and bromides, the gap in r²SCAN with a U was up to 1.5 eV too narrow. We have tested no fluoride, whose gap may be several eV too narrow.", "r²SCAN+U+rVV10 can choose the wrong magnetic order, or give one to a crystal that really has none."], "caution": "The crystal's structure or ground state is in some doubt; see the notes after the results.", "values": {"mean_charges_e": {"Cd": 1.55, "Mn": 2.27, "H": 0.76, "F": -0.67}, "charges_of_unlike_sites_e": {"F1": -0.63, "F2": -0.76, "F3": -0.64}, "mean_basin_volumes_Å3": {"Cd": 15.1, "Mn": 6.2, "H": 0.9, "F": 14.4}}, "structure": {"cell": {"a": 7.986, "b": 5.511, "c": 6.376, "beta": 94.32}, "sites": [["Cd", "2a", 0, 0, 0], ["Mn", "2c", 0, 0, 0.5], ["H", "4i", 0.2767, 0, 0.7724], ["F", "4i", 0.2252, 0, 0.5496], ["F", "4i", 0.2793, 0, 0.9278], ["F", "8j", 0.0121, 0.2243, 0.2926]], "relaxed_in": "r²SCAN+U+rVV10 (U = 1.7 eV on Mn)", "starting_structure": "a calculated one from the Alexandria database"}, "ground_state": {"method": "r²SCAN+U+rVV10", "program": "our DFT code", "energy_above_hull_meV_per_atom": 60, "magnetic_order": "ferromagnetic", "kind_of_order_is_decided_in_this_method": false}, "notes_on_the_results": {"notes": ["The remaining notes are on the crystal's structure and ground state.", "The magnetic order is undecided, since the lowest states are too close to rank with confidence.", "The gap depends on the order: in r²SCAN+U+rVV10 and on the same k-points, another state, with opposed spins and no net moment, has a gap that is 0.27 eV wider."]}, "run_times": {"this_property": ["Our DFT code, r²SCAN+U+rVV10 single point with Bader charges (12 atoms, 288 k-points, spin-polarised): 16 s on 16 vCPUs (Intel Xeon)."]}}